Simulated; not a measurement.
{"fragment": "MoH2", "formula": "MoH2", "face": "Mo₃Si(110)", "about": "Part of a network of reactions for the thermal atomic layer deposition of Mo3Si on itself. The slab was cut from the crystal at rev-vdW-DF2's lattice (a = 4.891 Å), and is 6.7 Å thick, with its lowest 44% of atoms held and Si outermost. In rev-vdW-DF2 it had the lowest surface energy of 15 endings of 5 low-index faces that aren't polar, each in its smallest cell, at chemical potentials midway between those of the film's equilibria with its two neighbouring solids. In rev-vdW-DF2's tests of this slab with Cl, CO and an adatom, a finer k-mesh than the energies' moved an energy of adsorption by up to 0.008 eV (0.5%), a wider cell (where the site was the same) by 0.005 eV (0.3%), and more held layers by 0.05 eV (3.1%), where the percentages are of those energies' mean size.", "method": "Plane-wave PAW DFT. rev-vdW-DF2 made the structures and vibrations, from starts that learned potentials proposed, and r²SCAN+rVV10, optB88-vdW and RPBE are single points on those structures. optB88-vdW is close kin to rev-vdW-DF2, so their agreement shows little, and RPBE has no dispersion, so it binds large fragments too weakly. A star marks what is adsorbed. Each fragment is alone in its cell on a clean face, where a film that grows is crowded and rough. Energies are electronic, with no zero-point energy unless they say so. The slab is Mo48Si24, with its lowest 32 atoms held, in a cell of 1.35 nm² by 22.5 Å, with a dipole correction. Its k-mesh is 2×2 shifted for structures and 3×3 shifted for energies, which are extrapolated from a Gaussian smearing of 0.2 eV. Each energy had a search for lower electronic states. rev-vdW-DF2's also tested for a magnet, and the other methods have spin only where it found one. Free molecules and solids were relaxed in rev-vdW-DF2 too, in cells and meshes of their own, and each method has one cutoff for them and the slab. Atoms count as bonded within 1.22 times the sum of their covalent radii plus 0.1 Å, and hollows of different stacking aren't told apart. Wavenumbers are with the slab held still, so by the reduced mass the stretch of a bond to one of its atoms is too low, by up to about half where that atom is much the lighter.", "search": "The learned potential PET-MAD relaxed 32 starts, which were made by docking it at random sites. It then tried 16 changes to the lowest. Another learned potential relaxed 96 more starts. DFT relaxed 5 of the proposed structures.", "known_errors": ["Against 9 binding energies of H, O and small molecules on Ru, Rh and Ir, derived from measurements, the mean absolute error was 0.33 eV (29% of the mean size) in rev-vdW-DF2, 0.49 (43%) in r²SCAN+rVV10, 0.33 (29%) in optB88-vdW and 0.29 (25%) in RPBE. In rev-vdW-DF2, all of them were too strong. RPBE's error is mostly that of NH₃ and two alkanes, which it binds too weakly or not at all. In rev-vdW-DF2, 7 differences between them of over 0.2 eV (0.61 on average) were 25% off, and 100% had the right sign. So rev-vdW-DF2 missed our pass mark (0.2 eV and 25%, with differences under 50% off and 85% right in sign). Trends between faces are barely tested. No measured case had a halogen, a precursor or a large ligand, or was on Mo or a compound.", "In all 26 whole reactions that were checked against tabulated enthalpies (of metal halides, carbonyls and RuO₄), all four methods put the way from the gaseous precursor to the film too far uphill, by a mean 1.6 to 1.9 eV a molecule (47% to 57% of the mean size). Their spread doesn't show this error, and how it's shared among the steps is unknown.", "A random 75 early fragments were searched again, about three times as hard and from another seed. In rev-vdW-DF2 that found a state over 0.1 eV lower (3% of a mean formation energy) in 6 of them, by at most 0.8 eV. The larger ones among them had had about 50 to 65 starts on PET-MAD, where later ones have 112."], "first_starts_that_became_something_else_on_PET-MAD": {"MoH* + H*": 4}, "formation_energy_eV": {"reaction": "Mo(solid) + H2(g) → MoH2*", "rev-vdW-DF2": 0.55, "r²SCAN+rVV10": 0.49, "optB88-vdW": 0.56, "RPBE": 0.63, "range": "0.14 eV, 25% of their mean size (0.07 eV without RPBE)", "signs": "agree"}, "in_rev-vdW-DF2": {"bonded": "Mo to 3 Mo and 2 Si; H to 1 Si; H to 1 Mo", "bonds_to_the_slab_Å": {"Mo1–Mo(s)": [2.47, 2.6, 3.14], "Mo1–Si(s)": [2.47, 2.53], "H2–Si(s)": [1.77], "H3–Mo(s)": [1.88]}, "own_bonds_Å": {"Mo1–H2": 1.83, "Mo1–H3": 1.88}, "bader_charge_e": -0.41, "bader_charges_e": {"Mo1": 0.44, "H2": -0.48, "H3": -0.36}, "work_function_eV": {"clean": 4.7, "with_it": 4.62}, "d_band_centre_of_the_bonded_atoms_when_clean_eV": -0.36, "largest_move_of_a_slab_atom_Å": 0.17, "wavenumbers_cm-1": "105 160 209 455 536 774 1056 1416 1426", "poses_and_their_eV_above_it_on_the_structures_mesh": [["Mo to 3 Mo and 2 Si; H to 1 Si; H to 1 Mo", 0.0], ["Mo to 3 Mo and 2 Si; H to 1 Mo; H to 1 Si", 0.0], ["Mo to 4 Mo and 2 Si; H to 1 Mo (×2)", 0.06], ["Mo to 2 Mo and 2 Si; H to 1 Mo (×2)", 0.19], ["Mo to 3 Mo and 3 Si; H to 1 Si (×2)", 0.2]], "structure_Å": "Mo1 0.00 0.00 0.93; H2 -1.61 0.49 1.66; H3 -0.46 -1.76 1.42; Mo(s) -0.23 0.73 -1.55; Mo(s) 1.81 -0.69 -1.54; Mo(s) -0.62 -1.95 -0.45; Si(s) 1.87 1.50 0.10; Si(s) -2.33 0.04 0.11"}, "run_times": ["a search for a fragment's poses with the learned potential PET-MAD (75 atoms): 147 s on 16 vCPUs (AMD EPYC).", "relaxations with a learned potential, and not DFT (75 atoms): 12 s on one shared H100.", "rev-vdW-DF2 relaxation of a slab, 6 runs (72 to 75 atoms): 31 to 310 s each on 16 vCPUs (AMD EPYC, Intel Xeon).", "rev-vdW-DF2 single point on a slab, with a search for lower electronic states, 4 runs (72 to 75 atoms): 19 to 285 s each on 16 vCPUs (AMD EPYC).", "r²SCAN+rVV10 single point on a slab, with a search for lower electronic states, 2 runs (72 to 75 atoms): 95 to 123 s each on 16 vCPUs (AMD EPYC).", "optB88-vdW single point on a slab, with a search for lower electronic states, 2 runs (72 to 75 atoms): 30 to 49 s each on 16 vCPUs (AMD EPYC).", "RPBE single point on a slab, with a search for lower electronic states, 2 runs (72 to 75 atoms): 37 to 39 s each on 16 vCPUs (AMD EPYC).", "rev-vdW-DF2 force constants of an adsorbate by finite differences in the DFT code (75 atoms): 194 s on 16 vCPUs (AMD EPYC)."]}